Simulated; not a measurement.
{"formula": "Cr2(SO4)3", "space_group": "R-3", "property": "surface energy and band edges", "of": {"face": "(0 0 0 1)", "termination": "Cr, with 3 O at 0.45 Å beneath it as cut"}, "method": {"name": "r²SCAN+U (U = 1 eV on Cr) on a slab, with HSE06 for the band edges that are marked so", "program": "dft", "known_error": "Magnets with a gap are untested, and on ten faces of other crystals ionisation energies were on average 0.8 eV too low in r²SCAN and 0.4 eV off in HSE06, and up to 1.7 and 1.1 too low. No slab in those tests had a U."}, "notes": ["The slab was started in the crystal's magnetic order, and no other was tried at the face.", "The band edges are the crystal's own, and leave out the face's states in the gap.", "The moments are sizes, for each element's outermost atoms, however deep those lie. Each is within a sphere whose radius is about 0.4 of its atom's shortest bond, so a change in that bond at the face changes the value by that alone.", "The cut breaks 10.5 Cr–O (1.96 Å) bonds per nm², for the two new faces together.", "With a U, the d or f electrons at a face may have several states, and no other was sought.", "The slab is bare and stoichiometric. A learned potential (PET-OMat) chose its cut and starting positions, from which r²SCAN+U relaxed it, with its middle held. A reconstruction may have been missed.", "The remaining notes are on the crystal's structure and ground state.", "In our tests on oxides, the gap in r²SCAN with a U missed measured ones by 0.5 eV on average, and was about as often too wide as too narrow.", "r²SCAN+U can choose the wrong magnetic order, or give one to a crystal that really has none."], "structure": {"cell": {"a": 8.139, "c": 22.098}, "sites": [["Cr", "6c", 0, 0, 0.1439], ["Cr", "6c", 0, 0, 0.3484], ["S", "18f", 0.0023, 0.2907, 0.7493], ["O", "18f", 0.0086, 0.8022, 0.1926], ["O", "18f", 0.0373, 0.2071, 0.0889], ["O", "18f", 0.0865, 0.2268, 0.7018], ["O", "18f", 0.0869, 0.2293, 0.4]], "relaxed_in": "r²SCAN+U (U = 1 eV on Cr)", "starting_structure": "a measured one from the Crystallography Open Database", "slab": {"atoms": 102, "thickness_A": 22.1, "surface_cell": {"a": 8.14, "b": 8.14, "gamma": 120.0}}}, "values": {"surface_energy_J_per_m2": 1.13, "ionisation_energy_eV": 8.03, "electron_affinity_eV": 4.79, "ionisation_energy_hse06_eV": 9.09, "electron_affinity_hse06_eV": 4.29, "gap_at_face_eV": 1.8, "filled_surface_states_above_valence_top_eV": 0.12, "empty_surface_states_below_conduction_bottom_eV": 1.33, "tensile_surface_stress_averaged_over_directions_N_per_m": -0.4, "outer_atoms_move_out_from_slab_middle_A": {"Cr": -0.73}, "moment_within_spheres_of_topmost_atoms_μB": {"Cr": 2.33}, "their_moment_within_spheres_in_the_crystal_μB": {"Cr": 2.43}}, "ground_state": {"method": "r²SCAN+U", "program": "dft", "energy_above_hull_meV_per_atom": 0, "magnetic_order": "antiferromagnetic"}, "notes_on_the_results": {"notes": ["Another cut of this face gives 0.74 J/m²."]}, "run_times": {"this_property": ["The learned potential PET-OMat, first guess at the structure, which DFT may not use (34 atoms): 11 s on 4 vCPUs (Intel Xeon).", "The learned potential PET-OMat, screening and relaxations of candidate slabs, 5 runs: from 8 s (at most 96 atoms) to 17 min (at most 200 atoms, 10 faces) on 16 vCPUs (AMD EPYC), summing to 27 min.", "r²SCAN+U relaxation in a fixed cell, 8 runs (4 k-points, spin-polarised, cell with vacuum): from 57 s (68 atoms, 7 steps) to 11 min (170 atoms, 6 steps) on 16 vCPUs (Intel Xeon), summing to 27 min.", "r²SCAN+U single point, 15 runs (spin-polarised): from 22 s (68 atoms, 4 k-points, cell with vacuum) to 7.5 min (170 atoms, 6 k-points, cell with vacuum) on 16 vCPUs (Intel Xeon), summing to 24 min.", "r²SCAN+U single point with band energies, 4 runs (spin-polarised, cell with vacuum): from 2.4 min (102 atoms, 9 k-points, bands at 8 k-points) to 17 min (170 atoms, 6 k-points, bands at 17 k-points) on 16 vCPUs (Intel Xeon), summing to 29 min.", "r²SCAN+U single point with band energies (34 atoms, 16 k-points, bands at 1 k-point, spin-polarised): 38 s on 4 vCPUs (Intel Xeon).", "HSE06 single point with band energies (34 atoms, 16 k-points, bands at 2 k-points, spin-polarised): 79 s on 16 vCPUs (AMD EPYC).", "HSE06 single point, 4 runs (4 k-points, spin-polarised, cell with vacuum): from 2.9 min (68 atoms) to 9.7 min (102 atoms) on 16 vCPUs (Intel Xeon), summing to 21 min.", "Together these used 34 vCPU-hours.", "These runs were for 4 cuts of its faces together."]}}